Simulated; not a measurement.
{"title": "Selective deposition: HfCl₄ [hafnium tetrachloride] on a layer of the inhibitor AcOH [acetic acid] on bare C54-TiSi₂(001)", "layer": {"each_molecule_binds_by": "AcOH → C₂H₃O₂* + H*", "molecules_in_the_full_cell": 5, "molecules_per_nm2": 3.2, "note": "The layer is taken as given here, whether or not it would form and last at a process's temperature."}, "notation": "A star marks what is bound to the surface, and an inhibitor's group is written as its formula in square brackets.", "series": [{"series": "Selective deposition: HfCl₄ [hafnium tetrachloride] on a layer of AcOH [acetic acid] on each surface", "what_changes": "the surface"}, {"series": "Selective deposition: each precursor on a layer of AcOH [acetic acid] on bare C54-TiSi₂(001)", "what_changes": "the precursor"}, {"series": "Selective deposition: HfCl₄ [hafnium tetrachloride] on a layer of each inhibitor on bare C54-TiSi₂(001)", "what_changes": "the inhibitor"}], "method": {"slab": "The slab was cut from the bulk crystal, with 4 atomic layers. The lowest 2 are held at the bulk's places. Learned potentials proposed the layer's packing. For this record DFT relaxed all but the 48 held atoms of the slab's 136 (Ti₃₂Si₆₄C₁₀H₂₀O₁₀), in a periodic cell of 12.55 by 12.62 Å at 98° (1.57 nm²) that is 25 Å high. Those atoms and that height are the full layer's.", "dft": "Plane-wave PAW DFT, with a cutoff of 540 eV (around which the plane waves fade out), a 2×2 mesh of k-points shifted from Γ by 0.5 and 0.5 of a step, Gaussian smearing of 0.2 eV and a dipole correction. Each gas is one molecule in a box, at the same cutoff. Structures were converged on r²SCAN+rVV10's own forces, to 0.05 eV/Å, or at worst 0.1, unless a doubt says otherwise, by our optimiser, in which a learned potential only chooses the next point. Each energy is then a single point with a search for lower electronic states, magnetic ones included. The values in optB88-vdW and rev-vdW-DF2 are such single points on r²SCAN+rVV10's structures, and not those methods' own minima or saddles.", "search": "The structures were proposed by the potential PET-MAD (PET-MAD-S 1.6, learned from r²SCAN without spin), with D3(BJ) added. For binding, the whole precursor was dropped on the layer from up to 32 starts, and the lowest were briefly annealed with the layer. A reaction's own start counts as bound too, unless the potential's way in to it has a hump that would hinder it. A lower start behind such a hump is noted, or listed as a reaction if it binds by over 1.8 eV. Each search's energies count from the lowest, in DFT, of a few forms of the layer alone, among them any lower one that it had itself made. These reactions were searched, unless a note says otherwise: the sort that is fastest on the clean face and up to two others, at the roomiest places that the layer leaves, and the likeliest of a few sorts of attack on the inhibitor. For each, the precursor was lowered into the layer from up to 32 starts, held with its bonds half made, and annealed. The lowest structures were climbed to saddles, or scanned along those bonds. Where the top was low, the precursor was also drawn back out by stages, to look for a higher point on its way in. DFT then converged the best path's top and its products, but didn't follow the path between them. A saddle has a negative curvature in DFT along the reacting bonds, and may have soft unstable motions besides. Where none was reached, the top is a structure that springs held, without the springs' energy, which can lie above or below the true saddle. Where the way in has a top too, the values are for the one whose free energy at 500 K is estimated to be higher, and each rate takes whichever is higher by its own method and temperature. A second learned potential also annealed some of the best structures, and its structure is used where DFT found that clearly lower. A lower pose or path, or another reaction altogether, may exist.", "warnings": "The optimiser's points go through the program's interface for dynamics, which can warn of a trajectory's energy whenever the search jumps to an unrelated structure. A real change of electronic state at a given structure shows against its single point, and is then listed as a doubt.", "states": "All of these are r²SCAN+rVV10's, unless a key names another method. An atom's number is its place in the cell, and a bonded neighbour is any atom within about 1.3 times the sum of the covalent radii, which at a saddle can be a mere contact. Energies count from the surface before the step, with any arriving gas far away. The dipole is the whole cell's, and is positive where its positive end is on top. The room above a site is the mean distance to the inhibitors' nearest heavy atom from points 1.5, 3 and 4.5 Å above it, each counted up to 6 Å. Positions are those of the precursor and the atoms that hold it, with the vacuum along +z.", "rates": "Rates are by transition-state theory, from each named method's energies on r²SCAN+rVV10's structures, with a value for each temperature. The spread is the range of the methods' logarithms. rev-vdW-DF2 and optB88-vdW are close kin, so their agreement shows little. Gases are ideal, with their translation, rigid rotation, symmetry number and spin. Vibrations from the clean face are r²SCAN+rVV10's harmonic ones for the same sort of state without the inhibitor, so they leave out any entropy that crowding takes. Estimated vibrations come from a rule of ours, which turns a gas's rigid motions into soft vibrations and is fitted to calculated ones, so their prefactors are only typical ones. On 919 calculated states, most of them outside that fit, it misses the free energy's thermal part by 12% on average (about 13-fold in a rate at 280 °C), and by far more with bulky ligands, so it's shifted to match a like calculated state where there is one. Every site is taken to cover 0.2 nm², to match the calculated one, to ignore its neighbours and to trap each molecule that strikes it while it's empty. Desorption follows from that by detailed balance. “At once” marks a constant over kT/h, about 10¹³ s⁻¹, where this theory fails and no spread is given. A reaction's rate is how fast an unreacted site is converted for good, if that were its only reaction. A product can fall back until its by-product leaves, or until a further step uses it up, which is assumed to take a second. Only the time that a site spends unreacted is counted, so a rate can exceed that step's. The rate includes the wait for a molecule, so it can't exceed the collisions, and methods that all reach that limit may still differ on the barrier. Tunnelling, other conformers and a weakly bound molecule's free gliding are left out, so the spread isn't the whole error. These are single steps on an ideal face, and not rates of growth."}, "known_errors": ["This method's transition states missed our check against measurements: r²SCAN+rVV10 put 18 of 19, mostly of small molecules on silicon and metals, lower against the gas than experiments do, and was off by 0.38 eV on average (76% of their mean size, or 3.7 decades in a rate at 250 °C), and rev-vdW-DF2 by 0.30 eV (59%). A second check judged r²SCAN+rVV10's mean errors by pass marks that we fixed beforehand. Its measurements are mostly of small molecules, and its desorptions mostly of weakly bound ones, near 200 K. The 55 free-energy barriers to desorption from metals were 22% off, mostly too high, which passes, but is no better than guessing one value for all (rev-vdW-DF2 was 30% off, mostly too low, and misses). Without Au and Ag r²SCAN+rVV10's error is 32%, which would miss. The 31 on bare oxides and graphite were 18% off, which passes (rev-vdW-DF2 was 29% off, and misses). The 20 prefactors of desorption were 1.5 decades off, mostly too high, which only just passes, but is no better than guessing one value for all. The 16 free-energy barriers to a first reaction on metals were 26% off, mostly too low, which misses (rev-vdW-DF2 was 26% off, mostly too low, and misses). The 14 free-energy barriers to a layer's decomposition on metals were 51% off, mostly too high, which misses, and is no better than guessing one value for all (rev-vdW-DF2 was 50% off, and misses). The worst was four times too high, in a perfect layer that left its fragments no free site, and 3 more layers gave no value. The 10 chances that a precursor reacts at a collision were 4.2 decades off, too high in 8, which misses, and is no better than guessing one value for all (rev-vdW-DF2 was 4.0 decades off, too high in 8, and misses). About half of those references are our estimates from the dose that saturates a face, whereas the calculation is for its best site. The 12 chances that H₂ or CH₄ reacts at a collision with a metal were 1.6 decades off, too high in 12, which passes (rev-vdW-DF2 was 1.0 decades off, too high in 10, and passes). The 43 full layers' densities were 27% off, which misses. On metals the outcome was right for 42 of 43 molecules that react on heating, and 18 of 27 that leave whole, which misses. Another 5 of its slowest cases hadn't ended. No rate was checked for a precursor of Mo, Ru or Hf, on a native oxide, or for any precursor on a layer.", "The layer is one packing in a small periodic cell, on an ideal slab, and a missing molecule repeats in every cell. A real layer has a range of gaps, and boundaries and dirt, and can spread aside to make room. A co-reactant can also change it, as by hydrolysing a silane's remaining ligands. So these numbers don't say whether a real film grows. No barrier in a layer has been checked against a measurement.", "Forty cases on layers were searched again, from another seed and with twice the effort. In r²SCAN+rVV10, 76 bound states moved by 0.06 eV on average (5% of the binding), and three were lower by 0.2 to 0.9 eV. 126 reactions' tops moved by 0.15 eV (13% of their mean distance from the gas's level): 12 were lower by 0.2 to 1.3 eV, and 14 higher by 0.2 to 1.0. So the fastest rate at 250 °C moved over a hundredfold on 17 of 75 faces. Both searches share their potentials and their rules for sites, and can miss the same path.", "Outside the rates, energies are electronic ones, extrapolated to no smearing, with no zero-point, thermal or entropy terms and no spin–orbit coupling. They hold for this slab and coverage, and the slab's size wasn't varied for this case.", "These are calculated steps on ideal slabs, and no forecast of whether or where a film grows, even where the methods agree. A rule that we built on such steps called 22 of 50 published cases of selective deposition rightly (44%), where always saying “no selectivity” gets 25.", "The TiSi₂(001) slab isn't in its lowest form. The values here count from the slab as it was prepared, unless they say otherwise. We didn't test whether a state has taken a lower form."], "on_the_full_layer": {"the_layer_alone": {"room_above_the_roomiest_site_Å": 3.8, "work_function_eV": 3.73, "dipole_e_Å": 0.14}, "binding": {"value": {"quantity": "adsorption energy of the whole precursor, which is negative where it binds", "eV": {"r²SCAN+rVV10": -1.64, "optB88-vdW": -1.66, "rev-vdW-DF2": -1.44}, "agreement": "The slab's 3 methods with dispersion agree on the sign, and span 0.22 eV, or 13% of r²SCAN+rVV10's value."}, "held_by": "bonding of its Hf to an inhibitor's O", "shortest_distances_Å": {"its Hf to an inhibitor's O": 2.09}, "height_of_its_Hf_above_the_undisturbed_layer's_highest_heavy_atom_Å": -0.6, "bader_charge_of_the_bound_molecule_e": -0.16}, "reactions": [{"sort": "scission of its Hf–Cl bond", "equation": "HfCl₄ → HfCl₃* + Cl*"}, {"sort": "an attack at the O that anchors the inhibitor, with a ligand going to the face's Si", "equation": "[C₂H₃O₂]* + HfCl₄ → Cl* + [C₂H₃O₂]HfCl₃*", "outcome": "Its products didn't keep their bonds as DFT relaxed them."}], "rates": {"celsius": [150, 250, 350], "gas_pressure_Pa": 10, "log10_collisions_with_a_site_per_second": [4.2, 4.1, 4.1], "the_whole_molecule": {"vibrations": "estimated", "entropy_of_adsorption_J_per_mol_K_at_250_C_and_1_bar": -187, "desorption": {"log10_prefactor_per_second_at_250_C": 17.6, "arrhenius_activation_energy_eV_at_250_C": {"r²SCAN+rVV10": 1.57, "rev-vdW-DF2": 1.37, "optB88-vdW": 1.59}, "log10_rate_constant_per_second": {"r²SCAN+rVV10": [-1.1, 2.5, 4.9], "rev-vdW-DF2": [1.3, 4.4, 6.6], "optB88-vdW": [-1.4, 2.3, 4.7], "spread": [2.7, 2.1, 1.9]}}, "log10_share_of_sites_taken_if_it_did_not_react": {"r²SCAN+rVV10": [0.0, 0.0, -0.9], "rev-vdW-DF2": [0.0, -0.5, -2.5], "optB88-vdW": [0.0, 0.0, -0.7], "spread": [0.0, 0.5, 1.8]}}, "reactions": [{"equation": "HfCl₄ → HfCl₃* + Cl*"}]}}, "on_the_layer_with_one_molecule_missing": {"the_layer_alone": {"room_above_the_roomiest_site_Å": 4.6, "work_function_eV": 3.57, "dipole_e_Å": 0.27}, "binding": {"value": {"quantity": "adsorption energy of the whole precursor, which is negative where it binds", "eV": {"r²SCAN+rVV10": -2.48, "optB88-vdW": -2.36, "rev-vdW-DF2": -2.23}, "agreement": "The slab's 3 methods with dispersion agree on the sign, and span 0.25 eV, or 10% of r²SCAN+rVV10's value."}, "held_by": "bonding of its Cl to the face's Ti, bonding of its Hf to the face's Si and bonding of its Hf to an inhibitor's H", "shortest_distances_Å": {"its Hf to an inhibitor's H": 1.98, "its Hf to the face's Si": 2.77, "its Cl to the face's Ti": 2.42}, "height_of_its_Hf_above_the_undisturbed_layer's_highest_heavy_atom_Å": -1.6, "bader_charge_of_the_bound_molecule_e": -0.52}, "reactions": [{"sort": "scission of its Hf–Cl bond", "equation": "HfCl₄ → HfCl₃* + Cl*", "outcome": "Its products didn't keep their bonds as DFT relaxed them."}], "not_searched": ["No further reaction was searched, since in the learned potential the precursor reacts freely with the face itself."], "rates": {"celsius": [150, 250, 350], "gas_pressure_Pa": 10, "log10_collisions_with_a_site_per_second": [4.2, 4.1, 4.1], "the_whole_molecule": {"vibrations": "estimated", "entropy_of_adsorption_J_per_mol_K_at_250_C_and_1_bar": -187, "desorption": {"log10_prefactor_per_second_at_250_C": 17.6, "arrhenius_activation_energy_eV_at_250_C": {"r²SCAN+rVV10": 2.32, "rev-vdW-DF2": 2.07, "optB88-vdW": 2.2}, "log10_rate_constant_per_second": {"r²SCAN+rVV10": [-10.0, -4.7, -1.2], "rev-vdW-DF2": [-7.1, -2.3, 0.9], "optB88-vdW": [-8.6, -3.6, -0.2], "spread": [2.9, 2.4, 2.1]}}, "log10_share_of_sites_taken_if_it_did_not_react": {"r²SCAN+rVV10": [0.0, 0.0, 0.0], "rev-vdW-DF2": [0.0, 0.0, 0.0], "optB88-vdW": [0.0, 0.0, 0.0], "spread": [0.0, 0.0, 0.0]}}}, "notes_on_the_results": {"doubts": ["No reaction with lasting products was found, which doesn't show that there is none."]}}, "notes_on_the_results": {"doubts": ["This four-layer slab takes a slight (2×1) distortion, which is calculated and not a measured one."]}, "run_times": ["annealing of the layer with the learned potential PET-MAD and D3(BJ), 2 runs (128 to 136 atoms): 236 to 418 s each on 16 vCPUs (AMD EPYC, Intel Xeon).", "search for the precursor's poses on the layer with the learned potential PET-MAD and D3(BJ), 2 runs (133 to 141 atoms): 695 to 823 s each on 16 vCPUs (AMD EPYC).", "search for the precursor's reaction in the layer with the learned potential PET-MAD and D3(BJ), 3 runs (133 to 141 atoms): 1,673 to 2,098 s each on 16 vCPUs (AMD EPYC).", "r²SCAN+rVV10 relaxation of a molecule in the DFT code, with the learned potential PET-MAD choosing the steps (5 atoms): 19 s on 8 vCPUs (AMD EPYC).", "r²SCAN+rVV10 single point of a molecule in the DFT code, with a search for lower electronic states (5 atoms): 35 s on 8 vCPUs (AMD EPYC).", "r²SCAN+rVV10 relaxation, with the learned potential PET-MAD choosing the steps, 10 runs (128 to 141 atoms): 42 to 480 s each on 16 vCPUs (AMD EPYC, Intel Xeon).", "anneals by molecular dynamics, and relaxations with a learned potential, and not DFT, 6 runs (133 to 141 atoms): 140 to 199 s each on one shared H100.", "r²SCAN+rVV10 single point, with a search for lower electronic states, 8 runs (128 to 141 atoms): 583 to 2,284 s each on 16 vCPUs (AMD EPYC, Intel Xeon).", "r²SCAN+rVV10 search for a saddle in the DFT code, with the learned potential PET-MAD choosing the steps, 2 runs (133 to 141 atoms): 1,747 to 2,276 s each on 16 vCPUs (Intel Xeon).", "rev-vdW-DF2 single point, with a search for lower electronic states, 8 runs (128 to 141 atoms): 258 to 1,116 s each on 16 vCPUs (AMD EPYC, Intel Xeon).", "optB88-vdW single point, with a search for lower electronic states, 8 runs (128 to 141 atoms): 264 to 997 s each on 16 vCPUs (AMD EPYC, Intel Xeon).", "rev-vdW-DF2 single point of a molecule in the DFT code, with a search for lower electronic states (5 atoms): 25 s on 8 vCPUs (AMD EPYC).", "optB88-vdW single point of a molecule in the DFT code, with a search for lower electronic states (5 atoms): 25 s on 8 vCPUs (AMD EPYC)."]}